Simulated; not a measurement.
{"formula": "La2TeO5", "space_group": "P2_1/c", "property": "elastic stiffness", "method": {"name": "r²SCAN, from the stresses under strains of about 1% with the atoms relaxed, at 0 K", "program": "dft", "known_error": "In our tests of r²SCAN on semiconductors and insulators without moments, the bulk modulus was typically 6% from the measured one (167 crystals), and the shear modulus 4%, mostly too high (57)."}, "notes": ["The constants are the independent ones, in Voigt's notation, with x along a and y in the plane of a and b.", "The first three moduli are a polycrystal's, as Hill's means of Reuss's and Voigt's bounds, and they give the sound speeds and the Debye temperature. The hydrostatic bulk modulus is a single crystal's, in the limit of zero pressure. The minimum conductivity is Cahill's estimate of what vibrations alone would carry in the same solid fully disordered, at high temperature, and isn't the crystal's.", "An elastically stable crystal can still have unstable vibrations.", "The values leave out spin–orbit coupling.", "The remaining notes are on the crystal's structure and ground state.", "The gap in r²SCAN is typically 20 to 30% too narrow, by our tests."], "values": {"bulk_modulus_GPa": 98.8, "shear_modulus_GPa": 43.1, "young_modulus_GPa": 113, "poisson_ratio": 0.31, "elastically_stable": true, "elastic_constants_GPa": {"C11": 146, "C12": 80.1, "C13": 68.4, "C22": 159, "C23": 68.1, "C33": 167, "C44": 42.9, "C55": 50.3, "C66": 40.2, "C15": 13.2, "C25": 9.4, "C35": 17.0, "C46": -3.4}, "density_g_per_cm3": 6.29, "hydrostatic_bulk_modulus_GPa": 97.0, "bulk_modulus_bounds_GPa": [97.0, 101], "shear_modulus_bounds_GPa": [42.5, 43.7], "universal_anisotropy_index": 0.18, "bulk_over_shear_modulus": 2.29, "young_moduli_along_x_y_z_GPa": [96.8, 108, 125], "linear_compressibilities_along_x_y_z_per_TPa": [3.8, 3.06, 3.46], "longitudinal_sound_speed_km_per_s": 4.99, "transverse_sound_speed_km_per_s": 2.62, "mean_sound_speed_km_per_s": 2.93, "debye_temperature_K": 346, "minimum_lattice_thermal_conductivity_W_per_m_K": 0.9}, "structure": {"cell": {"a": 10.164, "b": 7.423, "c": 6.91, "beta": 100.26}, "sites": [["La", "4e", 0.0341, 0.1219, 0.2485], ["La", "4e", 0.3708, 0.13, 0.0776], ["Te", "4e", 0.2847, 0.6014, 0.0945], ["O", "4e", 0.0852, 0.6493, 0.9361], ["O", "4e", 0.1318, 0.1074, 0.9546], ["O", "4e", 0.2859, 0.0758, 0.3874], ["O", "4e", 0.3864, 0.7249, 0.4927], ["O", "4e", 0.4225, 0.0644, 0.7485]], "relaxed_in": "r²SCAN", "starting_structure": "a calculated one from the Alexandria database"}, "ground_state": {"method": "r²SCAN", "program": "dft", "energy_above_hull_meV_per_atom": 92, "magnetic_order": "none"}, "run_times": {"this_property": ["r²SCAN relaxation in a fixed cell for the elastic constants, 9 runs (32 atoms, 40 k-points): from 54 s (6 steps) to 2.3 min (8 steps) on 16 vCPUs (Intel Xeon), summing to 13 min."]}}